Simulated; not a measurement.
{"formula": "CaPaNi2P2", "space_group": "P-3m1", "property": "electric field gradients and quadrupole couplings", "method": {"name": "r²SCAN", "program": "our DFT code", "known_error": "In our tests on 74 crystals, 83 quadrupole couplings of various elements lay typically 10% from the measured ones, and within 25% four times in five, though small ones can be far off."}, "notes": ["The gradients are for atoms at rest. Vzz is the tensor's principal value of largest size. A coupling is the size of eQVzz/h, for the isotope's tabulated quadrupole moment Q (Stone, IAEA, INDC(NDS)-0833, 2021).", "Spin–orbit coupling is left out, which can move the gradients at and beside Pa. In our tests it moved some heavy elements' by next to nothing, and Bi's in Bi₂Se₃ by over half.", "The gradient at Ni is less sure than the known error says. In our repeats of gradients over 0.3 × 10²¹ V/m² that passed our other checks, our DFT code's and VASP's sizes differed by over a quarter at 17 of 48 sites of Ni and 12 of 44 of Ir, against 4% of all others.", "The remaining notes are on the crystal's structure and ground state.", "Few compounds of Pa have been made, so a missing competing phase is likelier than usual.", "DFT can miss strong correlation in the 5f bands of protactinium, so the real states at the Fermi level may be quite different."], "caution": "Some of these results are doubtful; see the notes after them.", "values": {"sites": {"Ca": {"Vzz_1e21_V_per_m2": -0.99, "asymmetry": 0.0, "Vzz_axis": "along c", "isotope": "43Ca", "quadrupole_coupling_size_MHz": 0.977, "highest_NQR_line_MHz": 0.209}, "Pa": {"Vzz_1e21_V_per_m2": null}, "Ni": {"Vzz_1e21_V_per_m2": 6.12, "asymmetry": 0.0, "isotope": "61Ni", "quadrupole_coupling_size_MHz": 24.0, "highest_NQR_line_MHz": 12.0}, "P": {"Vzz_1e21_V_per_m2": -1.2, "asymmetry": 0.0}}}, "structure": {"cell": {"a": 3.897, "c": 7.859}, "sites": [["Ca", "1a", 0, 0, 0], ["Pa", "1b", 0, 0, 0.5], ["Ni", "2d", "1/3", "2/3", 0.2827], ["P", "2d", "1/3", "2/3", 0.7461]], "relaxed_in": "r²SCAN", "starting_structure": "a calculated one from the Alexandria database"}, "ground_state": {"method": "r²SCAN", "program": "our DFT code", "energy_above_hull_meV_per_atom": 0, "magnetic_order": "none"}, "notes_on_the_results": {"notes": ["In 10²¹ V/m², Vzz comes out as +1.93 (asymmetry 0.00) at Pa. That isn't given as a value, since the f shell may be partly filled, and this calculation can't be relied on for which of its orbitals are filled.", "At Ni and P, a coarser mesh of k-points may change the gradient by up to a quarter, or by 0.04 × 10²¹ V/m² where it is small."]}, "run_times": {"this_property": ["Our DFT code, r²SCAN single point with electric field gradients (6 atoms, 4,356 k-points): 32 s on 16 vCPUs (Intel Xeon).", "Our DFT code, r²SCAN single point with electric field gradients (6 atoms, 1,944 k-points): 79 s on 4 vCPUs (Intel Xeon).", "Together these used 14 vCPU-minutes."]}}